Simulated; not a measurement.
{"formula": "LaZn3P3", "space_group": "P6_3/mmc", "property": "lattice thermal conductivity", "of": {"temperature_K": 300}, "method": {"name": "harmonic phonons by finite displacements in r²SCAN", "program": "Our DFT code for the forces and phonopy 4.13 for the interpolation, with our own scripts for the force constants and sums", "known_error": "In our tests of r²SCAN, 11 of 136 crystals with a measured structure had an imaginary mode, and in 7 crystals whose lowest mode was at 20i to 73i cm⁻¹, VASP's lay within 9 cm⁻¹ of it."}, "caution": "Some of these results are doubtful; see the notes after them.", "values": {"conductivity_W_per_m_K": null}, "structure": {"cell": {"a": 4.048, "c": 20.195}, "sites": [["La", "2a", 0, 0, 0], ["Zn", "2c", "1/3", "2/3", 0.25], ["Zn", "4f", "1/3", "2/3", 0.6314], ["P", "2d", "1/3", "2/3", 0.75], ["P", "4f", "1/3", "2/3", 0.09]], "relaxed_in": "r²SCAN", "starting_structure": "a calculated one from the Materials Project"}, "ground_state": {"method": "r²SCAN", "program": "our DFT code", "energy_above_hull_meV_per_atom": 7, "magnetic_order": "none"}, "notes_on_the_results": {"notes": ["No conductivity was calculated, since the Boltzmann equation needs every phonon to be real.", "There are imaginary modes at 2 of the 4 wavevectors that were calculated. The lowest calculated mode is 23i cm⁻¹ at Γ. It has 62% of its kinetic energy on Zn and 32% on P, and moves the atoms mostly perpendicular to c. So the crystal would probably distort at 0 K, unless zero-point motion prevents it. Heat can make such a structure stable, which harmonic phonons can't show.", "The remaining notes are on the crystal's structure and ground state.", "The crystal lies 7 meV per atom above another structure of this formula, one built by analogy with a form of LaZn₃As₃, in space group Pnma.", "In r²SCAN, a gap as narrow as this crystal's is often half the real one, or less."]}, "run_times": {"this_property": ["Our DFT code, r²SCAN single point (14 atoms, 200 k-points): 22 s on 4 vCPUs (AMD EPYC).", "Our DFT code, r²SCAN single point, 29 runs: from 21 s (14 atoms, 200 k-points) to 75 s (28 atoms, 100 k-points) on 16 vCPUs, summing to 20 min.", "Our DFT code, r²SCAN DFPT permittivity and Born charges with their ground state (14 atoms, 128 k-points, 432-point k-mesh for the density and further k-points of its own for the field's response): 55 s on 16 vCPUs (AMD EPYC).", "phonopy, phonon spectrum and thermal properties from given force constants (14 atoms): 3 s on 4 vCPUs (AMD EPYC).", "phonopy, phonon density of states from given force constants (14 atoms): 2 s on 4 vCPUs (AMD EPYC).", "Together these used 5.7 vCPU-hours."]}}